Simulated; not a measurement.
{"formula": "Y5RuAu4", "space_group": "P4/mmm", "property": "plasma frequency and Fermi velocity", "method": {"name": "r²SCAN", "program": "The DFT code and BoltzTraP2 26.3.1", "known_error": "In our tests on 28 metals, its plasma frequencies missed the measured ones by 13% in the median and were mostly too high, most of all in the magnets Fe and FeSn, at 1.7 and 2.6 times the measured."}, "notes": ["BoltzTraP2 interpolated the bands from 264 irreducible k-points. The sums over the Fermi surface are at 300 K, without spin–orbit coupling. The plasma frequency is Drude's, unscreened. All electrons are taken to have one mean free path λ, which isn't calculated. Correlations that make electrons heavier are left out."], "values": {"plasma_frequency_eV": 4.67, "rms_fermi_velocity_1e5_m_per_s": 5.69, "resistivity_times_mean_free_path_1e-16_ohm_m2": 13.9, "lowest_plasma_frequency_eV": 4.47, "highest_plasma_frequency_eV": 4.76, "resistivity_times_mean_free_path_along_best_axis_1e-16_ohm_m2": 12.7, "resistivity_times_mean_free_path_along_worst_axis_1e-16_ohm_m2": 17.1}, "structure": {"cell": {"a": 3.523, "c": 17.98}, "sites": [["Y", "1a", 0, 0, 0], ["Y", "2g", 0, 0, 0.2041], ["Y", "2g", 0, 0, 0.4088], ["Ru", "1d", 0.5, 0.5, 0.5], ["Au", "2h", 0.5, 0.5, 0.1008], ["Au", "2h", 0.5, 0.5, 0.3055]], "relaxed_in": "r²SCAN", "starting_structure": "a calculated one from the Alexandria database"}, "ground_state": {"method": "r²SCAN", "program": "dft", "energy_above_hull_meV_per_atom": 33, "magnetic_order": "none"}, "notes_on_the_results": {"notes": ["The plasma frequency is 4.76 eV in the ab plane and 4.47 along c, with a root mean square of 4.67. On their own k-mesh, these sums have 0.57 states per eV and atom at the Fermi level.", "The resistivity times λ is 12.7 × 10⁻¹⁶ Ω m² in the ab plane and 17.1 along c, with a harmonic mean of 13.9."]}, "run_times": {"this_property": ["r²SCAN single point with band energies (10 atoms, 256 k-points, bands at 56 k-points): 31 s on 4 vCPUs (Intel Xeon).", "r²SCAN single point with band energies, 4 runs (10 atoms, 256 k-points): from 9 s (bands at 264 k-points) to 20 s (bands at 320 k-points) on 16 vCPUs (AMD EPYC), summing to 54 s.", "BoltzTraP2, band interpolation and Boltzmann transport, 3 runs (10 atoms): from 9 s (8 bands, 56 irreducible k-points) to 10 s (9 bands, 264 irreducible k-points) on 4 vCPUs (AMD EPYC), summing to 29 s.", "Together these used 18 vCPU-minutes."]}}